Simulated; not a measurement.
{"fragment": "HI", "formula": "HI", "face": "θ-CuAl₂(001)", "about": "Part of a network of reactions for the thermal atomic layer deposition of CuAl2 on itself. The slab was cut from the crystal at rev-vdW-DF2's lattice (a = 6.044, c = 4.870 Å), and is 7.1 Å thick, with its lowest 55% of atoms held and Al outermost. In rev-vdW-DF2 it had the lowest surface energy of 29 endings of 9 low-index faces that aren't polar, each in its smallest cell, at chemical potentials midway between those of the film's equilibria with its two neighbouring solids. In rev-vdW-DF2's tests of this slab with Cl, CO and an adatom, a finer k-mesh than the energies' moved an energy of adsorption by up to 0.07 eV (5.8%), a wider cell (where the site was the same) by 0.02 eV (1.8%), and more held layers by 0.10 eV (8.0%), where the percentages are of those energies' mean size. The film is taken to be this form of the crystal, though it may grow in another, or be amorphous.", "method": "Plane-wave PAW DFT. rev-vdW-DF2 made the structures and vibrations, from starts that learned potentials proposed, and r²SCAN+rVV10, optB88-vdW and RPBE are single points on those structures. optB88-vdW is close kin to rev-vdW-DF2, so their agreement shows little, and RPBE has no dispersion, so it binds large fragments too weakly. A star marks what is adsorbed. Each fragment is alone in its cell on a clean face, where a film that grows is crowded and rough. Energies are electronic, with no zero-point energy unless they say so. The slab is Al64Cu24, with its lowest 48 atoms held, in a cell of 1.46 nm² by 25 Å, with a dipole correction. Its k-mesh is 3×3 for structures and 3×3 for energies, which are extrapolated from a Gaussian smearing of 0.2 eV. Each energy had a search for lower electronic states. rev-vdW-DF2's also tested for a magnet, and the other methods have spin only where it found one. Free molecules and solids were relaxed in rev-vdW-DF2 too, in cells and meshes of their own, and each method has one cutoff for them and the slab. Atoms count as bonded within 1.22 times the sum of their covalent radii plus 0.1 Å, and hollows of different stacking aren't told apart. Wavenumbers are with the slab held still, so by the reduced mass the stretch of a bond to one of its atoms is too low, by up to about half where that atom is much the lighter.", "search": "The learned potential PET-MAD relaxed 32 starts, which were made by docking it at random sites. It then tried 16 changes to the lowest. Another learned potential relaxed 48 more starts. DFT relaxed 5 of the proposed structures.", "known_errors": ["Against 9 binding energies of H, O and small molecules on Ru, Rh and Ir, derived from measurements, the mean absolute error was 0.33 eV (29% of the mean size) in rev-vdW-DF2, 0.49 (43%) in r²SCAN+rVV10, 0.33 (29%) in optB88-vdW and 0.29 (25%) in RPBE. In rev-vdW-DF2, all of them were too strong. RPBE's error is mostly that of NH₃ and two alkanes, which it binds too weakly or not at all. In rev-vdW-DF2, 7 differences between them of over 0.2 eV (0.61 on average) were 25% off, and 100% had the right sign. So rev-vdW-DF2 missed our pass mark (0.2 eV and 25%, with differences under 50% off and 85% right in sign). Trends between faces are barely tested. No measured case had a halogen, a precursor or a large ligand, or was on Mo or a compound.", "A random 75 early fragments were searched again, about three times as hard and from another seed. In rev-vdW-DF2 that found a state over 0.1 eV lower (3% of a mean formation energy) in 6 of them, by at most 0.8 eV. The larger ones among them had had about 50 to 65 starts on PET-MAD, where later ones have 112."], "first_starts_that_became_something_else_on_PET-MAD": {"H* + I*": 18}, "adsorption_energy_eV": {"reaction": "HI(g) → HI*", "rev-vdW-DF2": -0.33, "r²SCAN+rVV10": -0.31, "optB88-vdW": -0.36, "RPBE": 0.0, "range": "0.36 eV, 144% of their mean size (0.05 eV without RPBE)", "signs": "too near zero to tell"}, "desorption": {"about": "Whole, by detailed balance with an ideal gas, assuming that every collision sticks with no barrier, on 15 sites a nm². It may react sooner. The adsorbate's atoms vibrate harmonically on a rigid slab, with imaginary modes and those under 50 cm⁻¹ raised to that, which understates the entropy of what is loosely bound.", "°C": [200, 300, 400], "rev-vdW-DF2_zero_point_change_on_adsorbing_eV": 0.02, "free_energy_of_adsorption_at_10_Pa_eV": {"rev-vdW-DF2": [0.71, 0.92, 1.13], "r²SCAN+rVV10": [0.73, 0.94, 1.15], "optB88-vdW": [0.68, 0.89, 1.1]}, "log10_rate_constant_per_s": {"rev-vdW-DF2": [11.4, 11.9, 12.2], "r²SCAN+rVV10": [11.7, 12.1, 12.4], "optB88-vdW": [11.1, 11.7, 12.0], "range": [0.6, 0.4, 0.4]}, "unbound_at_this_structure_or_too_weakly_bound_for_a_rate_in": ["RPBE"]}, "in_rev-vdW-DF2": {"bonded": "no bond to the slab", "bonds_to_the_slab_Å": "none, and the nearest contact is 3.32 Å", "own_bonds_Å": {"I1–H2": 1.67}, "bader_charge_e": -0.1, "bader_charges_e": {"I1": -0.01, "H2": -0.09}, "work_function_eV": {"clean": 4.06, "with_it": 3.94}, "largest_move_of_a_slab_atom_Å": 0.03, "wavenumbers_cm-1": "17 19 37 235 269 1931", "poses_and_their_eV_above_it_on_the_structures_mesh": [["no bond to the slab", 0.0], ["no bond to the slab", 0.04], ["no bond to the slab", 0.05]], "structure_Å": "I1 0.00 0.00 2.98; H2 -0.77 -0.78 4.23"}, "doubts": ["Some of these results are doubtful; see the notes after them."], "notes_on_the_results": {"doubts": ["In DFT 1 of its 5 starts didn't stay whole, and the lowest of those became H* + I*, so this minimum may be a high and short-lived one, whose energy is no guide to how strongly the face binds it."]}, "run_times": ["a search for a fragment's poses with the learned potential PET-MAD (90 atoms): 106 s on 16 vCPUs (AMD EPYC).", "relaxations with a learned potential, and not DFT (90 atoms): 5 s on one shared H100.", "rev-vdW-DF2 relaxation of a slab, 6 runs (88 to 90 atoms): 45 to 267 s each on 16 vCPUs (AMD EPYC).", "rev-vdW-DF2 single point on a slab, with a search for lower electronic states, 3 runs (88 to 90 atoms): 29 to 320 s each on 16 vCPUs (AMD EPYC).", "r²SCAN+rVV10 single point on a slab, with a search for lower electronic states, 2 runs (88 to 90 atoms): 112 to 157 s each on 16 vCPUs (AMD EPYC).", "optB88-vdW single point on a slab, with a search for lower electronic states, 2 runs (88 to 90 atoms): 32 to 73 s each on 16 vCPUs (AMD EPYC).", "RPBE single point on a slab, with a search for lower electronic states, 2 runs (88 to 90 atoms): 34 to 39 s each on 16 vCPUs (AMD EPYC).", "rev-vdW-DF2 force constants of an adsorbate by finite differences in the DFT code (90 atoms): 364 s on 16 vCPUs (AMD EPYC)."]}